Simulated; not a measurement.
{"formula": "LaCu2Al9", "space_group": "I4_1/amd", "property": "relaxed structure and formation energy", "method": {"name": "r²SCAN", "program": "dft", "known_error": "On alloys and other crystals with few anions or none in our tests, it missed measured formation enthalpies by 0.05 eV per atom and volumes by 1.5% on average. Its competing phases and elements may have used any of our builds. Put on one zero, their energies agreed within 0.13 meV per atom in nine of ten, but about one magnetic run in fifty ended in another state."}, "notes": ["A learned potential took the relaxation's first steps, and DFT finished it. No distortion of lower symmetry was looked for, except any that an order of spins or orbitals brings, so the crystal may be unstable against one.", "The hull is built from a list of measured and predicted phases of these elements, in the same method. Most of those were relaxed by a learned potential and then loosely by DFT, which in a few left the potential's cell as it was.", "In our tests the cohesive energies of 22 transition metals missed by 0.4 eV per atom on average, and a compound carries its elements' errors in proportion.", "The states at the Fermi level are averaged over about 0.1 eV.", "A label such as Al1 counts that element's sites, in the structure's order.", "The formation energy is relative to double hcp La, fcc Cu and fcc Al.", "Our list of phases has no other structure of this formula, so none was compared."], "structure": {"origin_choice": 2, "cell": {"a": 10.693, "c": 7.058}, "sites": [["La", "4a", 0, 0.75, 0.125], ["Cu", "8d", 0, 0, 0.5], ["Al", "4b", 0, 0.25, 0.375], ["Al", "32i", 0.1234, 0.0491, 0.1857]], "relaxed_in": "r²SCAN", "before_relaxation": {"source": "a calculated one from the Alexandria database", "space_group": "I4_1/amd", "origin_choice": 2, "cell": {"a": 10.766, "c": 7.135}, "sites": [["La", "4a", 0, 0.75, 0.125], ["Cu", "8d", 0, 0, 0.5], ["Al", "4b", 0, 0.25, 0.375], ["Al", "32i", 0.1235, 0.0488, 0.1843]]}}, "values": {"formation_energy_eV_per_atom": -0.229, "energy_above_hull_meV_per_atom": 49, "cohesive_energy_eV_per_atom": 3.9, "band_gap_eV": 0.0, "states_at_fermi_level_per_eV_per_atom": 0.44, "unenhanced_sommerfeld_coefficient_mJ_per_K2_per_mol_of_atoms": 1.03, "density_g_per_cm3": 4.19, "volume_Å3_per_atom": 16.81, "magnetic_order": "none", "dimensions_of_bonding": 3, "is_polar": false, "nearest_neighbours_Å": {"Cu–Al": 2.58, "La–Al": 3.34}, "neighbours": {"La": "18 Al (8 at 3.34, 8 at 3.49 and 2 at 3.53 Å) and 4 Cu at 3.76 Å", "Cu": "10 Al (4 at 2.58, 4 at 2.63 and 2 at 2.82 Å) and 2 La at 3.76 Å", "Al1": "4 Cu at 2.82 Å, 8 Al at 2.85 Å and 2 La at 3.53 Å", "Al2": "2 Cu at 2.58 and 2.63 Å, 8 Al at 2.64 to 2.92 Å and 2 La at 3.34 and 3.49 Å"}, "lowest_mixture_of_other_formulas": [{"formula": "LaCu2Al5", "space_group": "Immm", "share_of_atoms": 0.667, "formation_energy_eV_per_atom": -0.417, "structure_is_from": "Alexandria"}, {"formula": "Al", "share_of_atoms": 0.333}], "energy_above_that_mixture_meV_per_atom": 49}, "notes_on_the_results": {"notes": ["The relaxed crystal is itself among the listed phases, one from Alexandria.", "No moments survive from a start with parallel spins."]}, "run_times": {"relaxation_and_ground_state": ["The learned potential PET-MAD, first guess at the structure, which DFT may not use (24 atoms): 12 s on 4 vCPUs (AMD EPYC).", "r²SCAN single point, 2 runs (24 atoms): 8 s (96 k-points, light settings) and 22 s (32 k-points, spin-polarised) on 4 vCPUs (AMD EPYC).", "r²SCAN single point, 2 runs (24 atoms): 8 s (96 k-points, spin-polarised, light settings) and 11 s (256 k-points) on 16 vCPUs (AMD EPYC).", "r²SCAN relaxation, 2 runs (24 atoms, 5 steps): 8 s (96 k-points) and 17 s (256 k-points) on 16 vCPUs (AMD EPYC).", "r²SCAN single point with band energies (24 atoms, 108 k-points, bands at 72 k-points): 14 s on 16 vCPUs (AMD EPYC).", "Together these used 18 vCPU-minutes."]}}